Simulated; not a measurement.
{"step": "CH2CHCO* + O* → CHCHCO* + OH*", "face": "Co(0001)", "about": "Part of a network of reactions for the thermal atomic layer deposition of Co on itself. The slab was cut from the crystal at rev-vdW-DF2's lattice (a = 2.478, c = 4.003 Å), and is 6.0 Å thick, with its lowest 50% of atoms held. It's a magnet in rev-vdW-DF2, with up to 1.7 μB on an atom, and the learned potentials that proposed its structures take no spin. In rev-vdW-DF2's tests of this slab with Cl, CO and an adatom, a finer k-mesh than the energies' moved an energy of adsorption by up to 0.02 eV (1.2%), a wider cell (where the site was the same) by 0.01 eV (0.7%), and more held layers by 0.02 eV (0.9%), where the percentages are of those energies' mean size. r²SCAN+rVV10 makes the clean slab a stronger magnet than rev-vdW-DF2 does (1.80 μB an atom against 1.67), and can stand apart on it: counted from CH₄ and H₂, it puts a C atom 0.67 eV higher, against at most 0.13 on the pure metals without spin.", "method": "Plane-wave PAW DFT in our DFT code. rev-vdW-DF2 made the structures and vibrations, from starts that learned potentials proposed, and r²SCAN+rVV10, optB88-vdW and RPBE are single points on those structures. optB88-vdW is close kin to rev-vdW-DF2, so their agreement shows little, and RPBE has no dispersion, so it binds large fragments too weakly. A star marks what is adsorbed. Each fragment is alone in its cell on a clean face, where a film that grows is crowded and rough. Energies are electronic, with no zero-point energy unless they say so. The slab is Co64, with its lowest 32 atoms held, in a cell of 0.85 nm² by 22.5 Å, with a dipole correction. Its k-mesh is 2×2 shifted for structures and 3×3 shifted for energies, which are extrapolated from a Gaussian smearing of 0.2 eV. Each energy had a search for lower electronic states. rev-vdW-DF2's also tested for a magnet, and the other methods have spin only where it found one. Wavenumbers are with the slab held still, so by the reduced mass the stretch of a bond to one of its atoms is too low, by up to about half where that atom is much the lighter. Reactants and products are each at their lowest found, and apart, from runs that aren't among those timed here. Atoms count as bonded within 1.22 times the sum of their covalent radii plus 0.1 Å, and hollows of different stacking aren't told apart.", "search": "The learned potential PET-MAD began 18 scans and 40 guesses with the bonds half made, and refined the lowest, which it also tried at 24 other places. Another learned potential climbed from 32 copies of the lowest tops. DFT tried 4 of the lowest paths, and a lower one may exist. Moves between sites and conformers are taken to be faster than the step. One calculator jumped between all these structures, which is the likely cause of any warning on its trajectory's energy.", "known_errors": ["Against 15 barriers of small molecules on Ru, Rh, Ir and NiAl, derived from measurements (three are those of functionals that match molecular beams, one of them RPBE), the mean absolute error was 0.41 eV (46% of the mean size) in rev-vdW-DF2, 0.50 (55%) in r²SCAN+rVV10, 0.35 (39%) in optB88-vdW and 0.16 (18%) in RPBE. On average rev-vdW-DF2 put the 7 from the gas 0.56 eV (77%) too low, the 5 splittings on the surface 0.29 eV (31%) too low and the 3 recombinations 0.28 eV (22%) too high. In rev-vdW-DF2, 29 differences between them of over 0.2 eV (0.87 on average) were 58% off, and 86% had the right sign. So rev-vdW-DF2 missed our pass mark (0.2 eV and 25%, with differences under 50% off and 85% right in sign). RPBE met it. Trends between faces are barely tested. No measured case had a halogen, a precursor or a large ligand, or was on Mo or a silicide.", "A random 162 steps were searched again on PET-MAD alone, about three times as hard and from another seed. In rev-vdW-DF2 its top was over 0.1 eV lower (about 14% of a typical barrier) in 24, and that much higher in 11. Only 10 of the lower ones were converged saddles that lead to the products, and those were at most 0.5 eV lower.", "As a test of the program alone, VASP made r²SCAN+rVV10 single points on the same structures for 1099 steps of smaller fragments without spin. Its barriers differed from our DFT code's by a mean 0.004 eV (0.6% of their mean size), and by at most 0.03."], "outcome": "The top is a saddle that was converged on DFT's forces, with a negative curvature along its mode. DFT relaxations from its two sides gave the structures before and after it. Those could stop at 0.05 eV/Å, so either may be a shelf and no true minimum.", "top_above_the_reactants_eV": {"rev-vdW-DF2": 1.1, "r²SCAN+rVV10": 1.02, "optB88-vdW": 1.14, "RPBE": 1.09, "range": "0.12 eV, 11% of their mean size (0.12 eV without RPBE)"}, "reaction_energy_eV": {"rev-vdW-DF2": 0.19, "r²SCAN+rVV10": 0.1, "optB88-vdW": 0.21, "RPBE": 0.18, "range": "0.11 eV, 65% of their mean size (0.11 eV without RPBE)", "signs": "agree"}, "rates": {"about": "By transition-state theory, at kT/h over the highest in free energy of the top and the two sides, with no tunnelling, diffusion or count of equivalent paths. Where two fragments meet, a constant is per site, and is to be multiplied by both coverages. The adsorbate's atoms vibrate harmonically on a rigid slab, with imaginary modes and those under 50 cm⁻¹ raised to that, which understates the entropy of what is loosely bound.", "°C": [200, 300, 400], "forward": {"rev-vdW-DF2_zero_point_change_to_the_top_eV": -0.13, "rev-vdW-DF2_prefactor_over_the_top_at_300_°C_per_s": "9.4e+12", "log10_rate_constant_per_s": {"rev-vdW-DF2": [2.6, 4.5, 5.8], "r²SCAN+rVV10": [3.4, 5.1, 6.4], "optB88-vdW": [2.2, 4.1, 5.5], "RPBE": [2.7, 4.5, 5.9], "range": [1.2, 1.0, 0.9], "range_without_RPBE": [1.2, 1.0, 0.9]}}, "backward": {"rev-vdW-DF2_zero_point_change_to_the_top_eV": -0.1, "rev-vdW-DF2_prefactor_over_the_top_at_300_°C_per_s": "4.1e+12", "log10_rate_constant_per_s": {"rev-vdW-DF2": [4.0, 5.5, 6.5], "r²SCAN+rVV10": [3.8, 5.4, 6.4], "optB88-vdW": [3.8, 5.3, 6.4], "RPBE": [4.0, 5.5, 6.6], "range": [0.2, 0.2, 0.2], "range_without_RPBE": [0.2, 0.2, 0.1]}}}, "in_rev-vdW-DF2": {"apart": {"CH2CHCO*": "C to 2 Co; C to 1 Co; C to 3 Co; O to 2 Co", "O*": "O to 3 Co", "CHCHCO*": "C to 3 Co (×2); C to 1 Co; O to 1 Co", "OH*": "O to 3 Co"}, "along_the_path": {"before": {"eV_against_the_top_on_the_structures_mesh": -0.85, "parting_C1–H3_Å": 1.1, "forming_H3–O8_Å": 2.25, "bonded": "C to 1 Co (×2); C to 2 Co; O to 2 Co; O to 3 Co"}, "top": {"eV_against_the_top_on_the_structures_mesh": 0.0, "parting_C1–H3_Å": 1.48, "forming_H3–O8_Å": 1.27, "bonded": "C to 2 Co; H to 1 Co; C to 1 Co; C to 3 Co; O to 2 Co; O to 3 Co"}, "after": {"eV_against_the_top_on_the_structures_mesh": -0.72, "parting_C1–H3_Å": 3.0, "forming_H3–O8_Å": 0.97, "bonded": "C to 3 Co (×2); C to 1 Co; O to 1 Co; O to 3 Co"}}, "at_the_top": {"bonds_to_the_slab_Å": {"C1–Co(s)": [2.04, 2.12], "H3–Co(s)": [1.77], "C4–Co(s)": [2.13], "C6–Co(s)": [1.84, 2.18, 2.31], "O7–Co(s)": [2.06, 2.19], "O8–Co(s)": [1.9, 1.91, 2.11]}, "own_bonds_Å": {"C1–H2": 1.1, "C1–C4": 1.43, "C4–H5": 1.1, "C4–C6": 1.44, "C6–O7": 1.32}, "bader_charge_e": -1.68, "bader_charges_e": {"C1": -0.41, "H2": 0.04, "H3": 0.38, "C4": -0.09, "H5": 0.07, "C6": 0.37, "O7": -1.04, "O8": -0.98}, "work_function_eV": {"clean": 5.21, "with_it": 4.9}, "d_band_centre_of_the_bonded_atoms_when_clean_eV": -1.39, "moment_of_the_cell_μB": {"clean": 106.89, "with_it": 105.37}, "largest_move_of_a_slab_atom_Å": 0.16, "wavenumbers_cm-1": "1542i 127 197 204 293 297 333 356 412 427 483 543 575 769 869 982 1080 1105 1197 1236 1323 1429 2956 3017", "structure_Å": "C1 0.00 0.00 1.73; H2 -0.81 0.43 2.34; H3 -0.14 -1.47 1.72; C4 1.31 0.37 2.15; H5 1.49 1.03 3.00; C6 2.44 -0.18 1.44; O7 3.71 0.02 1.76; O8 -0.26 -2.68 1.36; Co(s) 0.96 1.05 0.16; Co(s) -0.32 -1.05 0.01; Co(s) 2.20 -1.17 -0.10; Co(s) 3.48 1.09 0.01; Co(s) 4.67 -1.08 0.13; Co(s) -1.56 -3.26 0.09; Co(s) 1.01 -3.26 0.07"}}, "run_times": ["a search for a fragment's poses with the learned potential PET-MAD (71 atoms): 949 s on 16 vCPUs (Intel Xeon).", "a search for a step's saddles with the learned potential PET-MAD (72 atoms): 1,771 s on 16 vCPUs (AMD EPYC).", "rev-vdW-DF2 search for a saddle and its ends in our DFT code, with the learned potential PET-MAD choosing the steps, 2 runs (72 atoms): 732 to 2,164 s each on 16 vCPUs (Intel Xeon).", "rev-vdW-DF2 relaxation of a slab in our DFT code (64 atoms): 82 s on 16 vCPUs (Intel Xeon).", "rev-vdW-DF2 single point on a slab in our DFT code, with a search for lower electronic states, 3 runs (64 to 72 atoms): 138 to 294 s each on 16 vCPUs (Intel Xeon).", "r²SCAN+rVV10 single point on a slab in our DFT code, with a search for lower electronic states, 2 runs (64 to 72 atoms): 241 to 466 s each on 16 vCPUs (AMD EPYC).", "optB88-vdW single point on a slab in our DFT code, with a search for lower electronic states, 2 runs (64 to 72 atoms): 277 to 306 s each on 16 vCPUs (AMD EPYC, Intel Xeon).", "RPBE single point on a slab in our DFT code, with a search for lower electronic states, 2 runs (64 to 72 atoms): 124 to 257 s each on 16 vCPUs (AMD EPYC).", "searches for saddles and their ends with a learned potential, and not DFT (72 atoms): 18 s on one shared H100.", "rev-vdW-DF2 force constants of an adsorbate by finite differences in our DFT code, 2 runs (72 atoms): 584 to 858 s each on 16 vCPUs (AMD EPYC, Intel Xeon)."]}